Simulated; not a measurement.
{"formula": "Li2B2O4(OH)4", "space_group": "P2_1/c", "property": "band gap under pressure", "method": {"name": "r²SCAN+rVV10, from cells of slightly less and more volume with the shape and atoms relaxed, at 0 K", "program": "dft", "known_error": "In our tests of r²SCAN on nine mostly stiff crystals without moments, the gap's dE/d ln V was on average 1.0 eV from the measured one and its dE/dP 7 meV per GPa, though a soft crystal's error per GPa can be many times that."}, "notes": ["Its molecules, chains or layers are only weakly bound to one another, so the modulus, and any slope per GPa, is rough.", "The remaining notes are on the crystal's structure and ground state.", "The gap in r²SCAN+rVV10 is typically 20 to 30% too narrow, by our tests."], "caution": "Some of these results are doubtful; see the notes after them.", "structure": {"cell": {"a": 6.954, "b": 7.775, "c": 4.987, "beta": 98.92}, "sites": [["Li", "4e", 0.0971, 0.1744, 0.0623], ["H", "4e", 0.3439, 0.7207, 0.2603], ["H", "4e", 0.3963, 0.1339, 0.4149], ["B", "4e", 0.2004, 0.5332, 0.0287], ["O", "4e", 0.0528, 0.6235, 0.8231], ["O", "4e", 0.1046, -0.0006, 0.7719], ["O", "4e", 0.2557, 0.127, 0.415], ["O", "4e", 0.3565, 0.6537, 0.0985]], "relaxed_in": "r²SCAN+rVV10", "starting_structure": "a measured one from the Crystallography Open Database"}, "values": {"gap_slope_with_pressure_meV_per_GPa": -0.2, "gap_slope_with_log_volume_eV": 0.01, "least_direct_gap_slope_with_log_volume_eV": -0.02, "hydrostatic_bulk_modulus_GPa": 40.3}, "ground_state": {"method": "r²SCAN+rVV10", "program": "dft", "energy_above_hull_meV_per_atom": 97, "band_gap_eV": 4.41, "magnetic_order": "none"}, "notes_on_the_results": {"notes": ["With 2% less and more volume (steps of 0.02 in ln V), and the shape and atoms relaxed, the pressure changes by +0.82 and −0.79 GPa, which is a bulk modulus of 40.3 GPa. Each 1% of volume changes a by 0.27%, b by 0.29% and c by 0.32%, and the angles too.", "The r²SCAN+rVV10 gap changes by +1 meV when squeezed and by +1 meV when stretched, so dE/d ln V is 0.01 eV and dE/dP is −0.2 meV per GPa. The two sides differ, so that slope is rough.", "The least direct gap changes by +1 meV when squeezed and by 0 meV when stretched, so its dE/d ln V is −0.02 eV and its dE/dP is 0.5 meV per GPa.", "A slope of under 1 eV in the volume is within the method's error, so even its sign is unsure."]}, "run_times": {"this_property": ["r²SCAN+rVV10 relaxation in a fixed cell, 9 runs (32 atoms, 144 k-points): from 14 s (1 step) to 36 s (7 steps) on 16 vCPUs (Intel Xeon), summing to 3.8 min.", "r²SCAN+rVV10 single point with band energies, 3 runs (32 atoms, 45 k-points, bands at 51 k-points): 8 to 13 s each on 16 vCPUs (Intel Xeon), summing to 33 s.", "Together these used 70 vCPU-minutes."]}}